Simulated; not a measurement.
{"formula": "Cs2TlMoF6", "space_group": "Fm-3m", "property": "magnetic ground state among collinear orders", "method": {"name": "r²SCAN+U (U = 2.7 eV on Mo)", "program": "dft", "known_error": "On oxides and halides with a U in our tests, it told rightly whether a magnet has a net moment or is an antiferromagnet in 158 of 184, missed measured ordered moments by 0.3 μB on average, and gave an order to 10 of 11 that really have none. Its competing phases and elements may have used one too. Put on one zero, their energies agreed within 0.13 meV per atom in nine of ten, but about one magnetic run in fifty ended in another state."}, "notes": ["The moments are spins alone, and a site's is that within a sphere whose radius is about 0.4 of its atom's shortest bond. That holds only a third to three quarters of a 4d or 5d ion's spin.", "The values with spin–orbit coupling rest on a further run, with no atom moved and the spins started along c. All the others leave it out.", "The gap in r²SCAN+U may be too narrow, but a U on Mo or W can also open a gap in a crystal that is really a metal."], "caution": "Some of these results are doubtful; see the notes after them.", "values": {"magnetic_order": "ferromagnetic", "kind_of_order_is_decided_in_this_method": false, "net_moment_μB_per_formula_unit": 3.0, "magnetisation_T": 0.17, "site_moments_μB": {"Mo": 1.74, "F": 0.03}, "with_spin_orbit": {"sizes_of_spin_moments_μB": {"Mo": 1.74}, "net_spin_moment_μB_per_formula_unit": 3.0}, "without_it_on_the_same_k_points": {"sizes_of_spin_moments_μB": {"Mo": 1.74}, "net_spin_moment_μB_per_formula_unit": 3.0}, "list_of_orders": [{"order": "spins opposed in half of the Mo–Mo pairs at 6.66 Å", "energy_meV_per_magnetic_atom": -0.1}, {"order": "spins opposed in 2/3 of the Mo–Mo pairs at 6.66 Å", "energy_meV_per_magnetic_atom": 0.0}, {"order": "parallel spins", "energy_meV_per_magnetic_atom": 0}, {"order": "no moments", "energy_meV_per_magnetic_atom": 3884}]}, "structure": {"cell": {"a": 9.421}, "sites": [["Cs", "8c", 0.25, 0.25, 0.25], ["Tl", "4a", 0, 0, 0], ["Mo", "4b", 0.5, 0.5, 0.5], ["F", "24e", 0.2808, 0, 0]], "relaxed_in": "r²SCAN+U (U = 2.7 eV on Mo)", "starting_structure": "a measured one from the Crystallography Open Database"}, "ground_state": {"method": "r²SCAN+U", "program": "dft", "energy_above_hull_meV_per_atom": 0}, "notes_on_the_results": {"notes": ["By their coarse meshes of k-points, the list's energies can be several meV off.", "The lowest orders that were compared lie within 1 meV per magnetic atom of each other, so in this method the crystal would order only below about 10 K, if at all, unless other pairs of spins couple more strongly.", "The magnetic order is undecided, since the lowest states are too close to rank with confidence. One of them has opposed spins and no net moment, and the values are for another.", "No state is clearly lower than this one, of those found from four collinear starts. The list's distances and energies, per Mo, are from rougher runs with fewer k-points, on the structure relaxed from parallel spins. With the full k-points, and relaxed only where that promised a gain, the best other state lies 0.1 meV per Mo lower. That is so slight that parallel spins are shown by convention. The gap depends on the order: in r²SCAN+U and on the same k-points, another state, with opposed spins and no net moment, has a gap that is 0.11 eV wider. In the list, the state at +3884 is a metal."]}}